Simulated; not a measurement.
{"formula": "BiRu2O6", "space_group": "P-31m", "property": "effective masses", "method": {"name": "r²SCAN without spin–orbit coupling or phonons, as the bare bands' conductivity masses, averaged over each edge's carriers at 300 K", "program": "The DFT code and BoltzTraP2 26.3.1", "known_error": "We have no test on magnets or on bands as narrow as its holes', whose masses depend strongly on the functional, and whose real carriers often hop as small polarons."}, "notes": ["A carrier's mass is the harmonic mean over directions.", "The distance to the next band is the least at one k-point, among the states within 0.1 eV of the edge.", "Spin–orbit coupling on its heavy atoms can change the masses markedly.", "The moments are held in their order, which a real crystal may have lost at 300 K. Another order, even of nearly the same energy, can halve or double a heavy mass.", "The remaining notes are on the crystal's structure and ground state.", "The ground state's two gaps alone don't show whether spin–orbit coupling has inverted the bands.", "The magnetic orders were compared without spin–orbit coupling, which is strong on Ru, and can change which is lowest.", "r²SCAN can choose the wrong magnetic order, or give one to a crystal that really has none."], "caution": "Some of these results are doubtful; see the notes after them.", "structure": {"cell": {"a": 5.198, "c": 4.924}, "sites": [["Bi", "1a", 0, 0, 0], ["Ru", "2d", "1/3", "2/3", 0.5], ["O", "6k", 0.3643, 0, 0.2838]], "relaxed_in": "r²SCAN", "starting_structure": "a calculated one from the Alexandria database"}, "values": {"electron_mass_mₑ": 1.6, "electron_masses_by_direction_mₑ": {"in the ab plane": 1.2, "along c": 4.0}, "electron_density_of_states_mass_mₑ": 2.4, "effective_density_of_conduction_states_at_300_K_per_cm3": 9.2e+19, "distance_to_the_next_conduction_band_of_its_spin_eV": 0.0, "hole_mass_mₑ": 11, "hole_masses_by_direction_mₑ": {"in the ab plane": 9.4, "along c": 18}, "hole_density_of_states_mass_mₑ": 19, "effective_density_of_valence_states_at_300_K_per_cm3": 2.1e+21, "distance_to_the_next_valence_band_of_its_spin_eV": 0.19}, "ground_state": {"method": "r²SCAN", "program": "dft", "energy_above_hull_meV_per_atom": 28, "magnetic_order": "antiferromagnetic"}, "notes_on_the_results": {"notes": ["Two bands of one spin meet at the conduction bottom.", "The gap of these bands, 0.20 eV, is well under HSE06's, 0.63, but HSE06 can overstate the gaps of such compounds, so either may be the nearer.", "The real crystal may be a metal, without these band edges.", "The magnetic cell is twice as large as the crystal's primitive cell. That folds the bands, so the next band can be the same one, brought from another wavevector.", "The remaining notes are on the crystal's structure and ground state.", "Without a U, the gap in r²SCAN of a compound with moments on an open d shell can be several times too narrow."]}, "run_times": {"this_property": ["r²SCAN single point with band energies, 6 runs (18 atoms, 500 k-points, spin-polarised): from 12 s (bands at 1 k-point) to 40 s (bands at 320 k-points) on 16 vCPUs (AMD EPYC), summing to 2.4 min.", "BoltzTraP2, band interpolation and Boltzmann transport (18 atoms, 10 bands, 193 irreducible k-points): 7 s on 4 vCPUs (AMD EPYC).", "Together these used 38 vCPU-minutes."]}}